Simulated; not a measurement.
{"formula": "SrLa2Zn6", "space_group": "P6/mmm", "property": "shifts of the vibrations at Γ with pressure", "method": {"name": "harmonic modes at Γ, from force constants by perturbation theory in r²SCAN, in cells with 2% less and more volume, with the shape and atoms relaxed", "program": "The DFT code, with our own scripts for the modes and their slopes", "known_error": "In our only test on a metal, Sb, the slope was nearly twice the measured one, while in 14 insulators without moments, half of 62 measured slopes, all under 10 cm⁻¹ per GPa, were met within 0.4."}, "notes": ["A Grüneisen parameter is −d ln ν/d ln V, and a slope is that times the frequency over the bulk modulus, both at zero pressure and 0 K.", "In our tests, two codes' Grüneisen parameters differed by up to 0.15 for lines above 170 cm⁻¹, and mostly by up to 0.4 for those from 90 to 150, and none under 90 was compared. For a line near 90 cm⁻¹ that pressure softens fast, they were −5.9 and −4.4.", "In our tests on 20 non-magnetic metals in r²SCAN, 1.5 times the k-points along each axis changed the highest line's Grüneisen parameter by 3% or less in 18, and by 10 and 14% in the other two.", "The k-points can move a metal's low modes far: in our tests a denser mesh raised one by half in one metal, and made a large imaginary one real in another."], "caution": "Some of these results are doubtful; see the notes after them.", "structure": {"cell": {"a": 7.945, "c": 3.838}, "sites": [["Sr", "1a", 0, 0, 0], ["La", "2c", "1/3", "2/3", 0], ["Zn", "6k", 0.3337, 0, 0.5]], "relaxed_in": "r²SCAN", "starting_structure": "a calculated one from the Alexandria database"}, "values": {"highest_mode_slope_cm-1_per_GPa": 5.0, "highest_mode_gruneisen_parameter": 1.5, "least_gruneisen_parameter_of_modes_from_50_cm-1": 0.9, "modes": [{"frequency_cm-1": 53, "symmetry": "B1g", "allowed_in": "neither Raman nor infrared", "gruneisen_parameter": 2.9, "slope_cm-1_per_GPa": 3.2, "kinetic_energy_and_motion": "La 100%"}, {"frequency_cm-1": 70, "symmetry": "E2g", "allowed_in": "Raman", "gruneisen_parameter": 1.6, "slope_cm-1_per_GPa": 2.4, "kinetic_energy_and_motion": "La 79%, Zn 21%"}, {"frequency_cm-1": 75, "symmetry": "E1u", "allowed_in": "infrared", "gruneisen_parameter": 1.4, "slope_cm-1_per_GPa": 2.1, "kinetic_energy_and_motion": "Zn 35%, Sr 35%, La 30%"}, {"frequency_cm-1": 81, "symmetry": "A2u", "allowed_in": "infrared", "gruneisen_parameter": 2.2, "slope_cm-1_per_GPa": 3.8, "kinetic_energy_and_motion": "Sr 48%, La 46%"}, {"frequency_cm-1": 102, "symmetry": "E2u", "allowed_in": "neither Raman nor infrared", "gruneisen_parameter": 1.3, "slope_cm-1_per_GPa": 2.7, "kinetic_energy_and_motion": "Zn 100%"}, {"frequency_cm-1": 104, "symmetry": "E1g", "allowed_in": "Raman", "gruneisen_parameter": 1.4, "slope_cm-1_per_GPa": 3.2, "kinetic_energy_and_motion": "Zn 100%"}, {"frequency_cm-1": 113, "symmetry": "E1u", "allowed_in": "infrared", "gruneisen_parameter": 2.2, "slope_cm-1_per_GPa": 5.3, "kinetic_energy_and_motion": "Zn 55%, La 31%"}, {"frequency_cm-1": 116, "symmetry": "A2g", "allowed_in": "neither Raman nor infrared", "gruneisen_parameter": 1.3, "slope_cm-1_per_GPa": 3.1, "kinetic_energy_and_motion": "Zn 100%"}, {"frequency_cm-1": 122, "symmetry": "B1u", "allowed_in": "neither Raman nor infrared", "gruneisen_parameter": 1.1, "slope_cm-1_per_GPa": 2.8, "kinetic_energy_and_motion": "Zn 100%"}, {"frequency_cm-1": 127, "symmetry": "B2g", "allowed_in": "neither Raman nor infrared", "gruneisen_parameter": 0.9, "slope_cm-1_per_GPa": 2.4, "kinetic_energy_and_motion": "Zn 100%"}, {"frequency_cm-1": 131, "symmetry": "A2u", "allowed_in": "infrared", "gruneisen_parameter": 1.7, "slope_cm-1_per_GPa": 4.7, "kinetic_energy_and_motion": "Zn 42%, Sr 41%, La 17%"}, {"frequency_cm-1": 139, "symmetry": "E2g", "allowed_in": "Raman", "gruneisen_parameter": 1.9, "slope_cm-1_per_GPa": 5.4, "kinetic_energy_and_motion": "Zn 80%, La 20%"}, {"frequency_cm-1": 147, "symmetry": "E1u", "allowed_in": "infrared", "gruneisen_parameter": 1.7, "slope_cm-1_per_GPa": 5.3, "kinetic_energy_and_motion": "Zn 58%, Sr 41%"}, {"frequency_cm-1": 161, "symmetry": "E2g", "allowed_in": "Raman", "gruneisen_parameter": 1.6, "slope_cm-1_per_GPa": 5.5, "kinetic_energy_and_motion": "Zn 99%"}, {"frequency_cm-1": 161, "symmetry": "B2u", "allowed_in": "neither Raman nor infrared", "gruneisen_parameter": 1.8, "slope_cm-1_per_GPa": 6.1, "kinetic_energy_and_motion": "Zn 100%"}, {"frequency_cm-1": 162, "symmetry": "A1g", "allowed_in": "Raman", "gruneisen_parameter": 1.5, "slope_cm-1_per_GPa": 5.0, "kinetic_energy_and_motion": "Zn 100%"}], "bulk_modulus_GPa": 47, "percent_change_of_axes_for_1_percent_of_volume": {"a": 0.17, "c": 0.67}}, "ground_state": {"method": "r²SCAN", "program": "dft", "energy_above_hull_meV_per_atom": 28, "magnetic_order": "none"}, "notes_on_the_results": {"notes": ["If it's really a metal, free electrons largely hide the infrared lines.", "Its harmonic spectrum, by frozen waves, has a mode of 51i cm⁻¹ at L, so the crystal may distort at 0 K, and all of this is for the undistorted structure."]}, "run_times": {"this_property": ["r²SCAN relaxation in a fixed cell, 7 runs (9 atoms, 637 k-points): from 8 s to 40 s (both of those: 3 steps) on 16 vCPUs, summing to 2.2 min.", "r²SCAN DFPT Γ-point phonons with their ground state, 3 runs (9 atoms, 637 k-points): 6.3 to 17 min each on 16 vCPUs, summing to 31 min.", "Together these used 8.9 vCPU-hours."]}}